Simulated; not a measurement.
{"formula": "PdPtCu6", "space_group": "P4/mmm", "property": "Bader charges", "method": {"name": "r²SCAN, with Bader's analysis of the density", "program": "our DFT code", "known_error": "In our tests on over 100 crystals, our DFT code's and VASP's mean charges of an element differed by 0.01 e in the median, and by about 0.3 e at most, in perchlorates, where our DFT code's match a calculation with all the electrons."}, "notes": ["Sites are numbered by element in the order of the structure's list, and are given only where an element's atoms differ by 0.05 e or more.", "A Bader charge is not an oxidation state: in a salt it's usually smaller, and in an alloy it also counts how the atoms share the space.", "Our own script averages the atoms' charges, and gives any maximum of the density on a bond between two like atoms of a non-metal or metalloid to those atoms.", "Electrons between the atoms, as in an electride, count as an atom's unless the density has a maximum there.", "The values leave out spin–orbit coupling."], "structure": {"cell": {"a": 3.677, "c": 7.363}, "sites": [["Pd", "1a", 0, 0, 0], ["Pt", "1b", 0, 0, 0.5], ["Cu", "1c", 0.5, 0.5, 0], ["Cu", "1d", 0.5, 0.5, 0.5], ["Cu", "4i", 0, 0.5, 0.2496]], "relaxed_in": "r²SCAN", "starting_structure": "a calculated one from the Alexandria database"}, "values": {"mean_charges_e": {"Pd": -0.39, "Pt": -0.69, "Cu": 0.18}, "charges_of_unlike_sites_e": {"Cu1": 0.13, "Cu2": 0.23, "Cu3": 0.18}, "mean_basin_volumes_Å3": {"Pd": 15.6, "Pt": 17.7, "Cu": 11.0}}, "ground_state": {"method": "r²SCAN", "program": "our DFT code", "energy_above_hull_meV_per_atom": 3, "magnetic_order": "none"}, "run_times": {"this_property": ["Our DFT code, r²SCAN single point with Bader charges (8 atoms, 968 k-points): 30 s on 4 vCPUs (AMD EPYC)."]}}